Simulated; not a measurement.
{"material": "AlN with Sr on 12.5% of the cation sites and Ti on 12.5% of the cation sites, stress-free", "series": ["AlN with 6 X on cation sites and 6 Ti on cation sites, in a cell of 48 formula units, stress-free: the element X changes", "AlN with n Sr on cation sites and n Ti on cation sites, in a cell of 48 formula units, stress-free: the number n changes", "AlN with 6 Sr on cation sites and 6 X on cation sites, in a cell of 48 formula units, stress-free: the element X changes"], "method": "Plane-wave PAW DFT in our DFT code, with static nuclei, in a neutral periodic cell of 48 formula units, Al36Sr6Ti6N48. Structures were searched with the learned potential PET-MAD, which also proposed the steps, and relaxed on r²SCAN+rVV10's forces at the k-point (¼, ¼, ¼). Values in r²SCAN, PBEsol and LDA are each relaxed again in that functional, on its own lattice, and HSE06's are single points on the r²SCAN+rVV10 structures. Energies, gaps and charges are taken on four k-points that include Γ, after a search for lower electronic states, which also tries spin in the main method, and in the others if the gap is narrow. A gap is between the last filled and the first empty level there, a defect's included. The smooth cutoff is centred at 570 eV, or 510 eV in HSE06. The cell's size and c/a are free, and it keeps its hexagonal or cubic shape. The cations are in one fixed quasi-random arrangement. Coordinations are Hoppe's effective ones, with their weighted bond lengths. The layered structure is the wurtzite's own cell, relaxed with each column's mean buckling held at zero, so it needn't be a minimum. Rock salt and zinc blende have a quasi-random arrangement of their own. Two cells' levels are lined up by the mean electrostatic potential at their N atoms. There is no vibrational, surface or interface energy.", "known_errors": ["The checks against measurements give mean differences, for r²SCAN+rVV10 unless another method is named. Our marks were set beforehand. A value's is in brackets, and changes between compositions or stresses have to be within 50% of their size, with 80% going the right way.", "The lattice constant a, against AlScN and GaScN films: 0.8% off on 13 values (mark 1%); the changes are 31% off; 9 of 9 go the right way. This met our marks.", "The ratio c/a, against AlScN, AlBN, GaScN and ZnMgO films: 0.9% off on 20 values (mark 1.5%); the changes are 33% off; 12 of 12 go the right way. This met our marks.", "The HSE06 gap, against AlScN, AlBN, AlYN and ZnMgO films: 12% off on 13 values (mark 10%); the changes are 39% off; 7 of 8 go the right way. This missed our marks.", "The dopant's share past which rock salt is lower than wurtzite, against where it first appears in films: 33% off on 4 values (mark 25%). This missed our marks. It's 49% against 35 to 40% in AlScN, 37% against 58% in ZnMgO, and 19% against 30% in AlCrN.", "Other dopants weren't checked, nor the effects of vacancies or strain.", "VASP's r²SCAN+rVV10 differs by 1% on 7 energies (of 339 meV per formula unit on average).", "In undoped crystals, on 33 energies (of 350 meV per formula unit on average), the differences from the RPA are 3% for r²SCAN+rVV10, 5% for r²SCAN, 9% for PBEsol, 6% for LDA and 4% for HSE06.", "A doped cell's stress-free phases are searched twice, the second time harder. So a lower form may remain.", "Another quasi-random arrangement of the dopants changed 36 energies between phases by 5% on average, and 27 meV per formula unit at most."], "doubts": ["Some of these results are doubtful; see the notes after them."], "energy_over_the_wurtzite_phase_meV_per_formula_unit": {"layered hexagonal (held flat)": {"r²SCAN+rVV10": 214.8, "r²SCAN": 223.8, "PBEsol": 171.4, "LDA": 167.6, "HSE06": 211.1, "methods_agree_on_the_sign": "yes"}, "rock salt": {"r²SCAN+rVV10": 357.7, "PBEsol": 278.0, "LDA": 267.8, "HSE06": 364.8, "methods_agree_on_the_sign": "yes among these, but there is no value in r²SCAN"}, "zinc blende": {"r²SCAN+rVV10": 63.2, "r²SCAN": 63.5, "PBEsol": 57.9, "LDA": 59.4, "HSE06": 66.4, "methods_agree_on_the_sign": "yes"}}, "lowest_of_these": {"r²SCAN+rVV10": "wurtzite", "r²SCAN": "wurtzite", "PBEsol": "wurtzite", "LDA": "wurtzite", "HSE06": "wurtzite"}, "changes": {"from": "AlN, stress-free", "the layered hexagonal (held flat) phase's energy over the wurtzite phase's, in meV per formula unit": {"r²SCAN+rVV10": -2.6, "r²SCAN": -3.6, "PBEsol": -13.3, "LDA": -13.6, "HSE06": -4.8, "methods_agree_on_the_sign": "yes"}, "the rock salt phase's energy over the wurtzite phase's, in meV per formula unit": {"r²SCAN+rVV10": 56.8, "PBEsol": 69.3, "LDA": 73.8, "HSE06": 74.4, "methods_agree_on_the_sign": "yes among these, but there is no value in r²SCAN"}, "the zinc blende phase's energy over the wurtzite phase's, in meV per formula unit": {"r²SCAN+rVV10": 15.3, "r²SCAN": 15.2, "PBEsol": 13.4, "LDA": 14.3, "HSE06": 14.1, "methods_agree_on_the_sign": "yes"}, "the wurtzite phase's gap, in eV": {"r²SCAN+rVV10": -3.78, "r²SCAN": -3.78, "PBEsol": -3.18, "LDA": -3.52, "HSE06": -3.63, "methods_agree_on_the_sign": "yes"}, "the wurtzite phase's last filled and first empty levels, in eV": {"HSE06": [1.52, -2.11]}}, "phases": {"wurtzite": {"search": "PET-MAD relaxed 51 starts, of which 51 kept this phase, and r²SCAN+rVV10 refined 2.", "r²SCAN+rVV10": {"a_A": 3.238, "c_A": 5.121, "c_over_a": 1.582, "mean_u": 0.3847, "least_and_most_buckling_of_a_column_A": [0.15, 0.77], "volume_per_cation_site_A3": 23.25, "by_element": {"Al": {"coordination": 3.9, "bond_A": 1.904, "bader_charge_e": 2.49}, "Ti": {"coordination": 3.9, "bond_A": 1.937, "bader_charge_e": 2.02}, "Sr": {"coordination": 4.2, "bond_A": 2.388, "bader_charge_e": 1.41}, "N": {"coordination": 3.5, "bond_A": 1.911, "bader_charge_e": -2.29}}}, "r²SCAN": {"a_A": 3.243, "c_A": 5.131}, "PBEsol": {"a_A": 3.243, "c_A": 5.118}, "LDA": {"a_A": 3.217, "c_A": 5.074}, "gap_eV": {"r²SCAN+rVV10": 1.11, "r²SCAN": 1.12, "PBEsol": 0.93, "LDA": 0.9, "HSE06": 2.0}}, "layered hexagonal (held flat)": {"r²SCAN+rVV10": {"a_A": 3.48, "c_A": 4.229, "c_over_a": 1.215, "mean_u": 0.5, "least_and_most_buckling_of_a_column_A": [0.0, 0.0], "volume_per_cation_site_A3": 22.17, "by_element": {"Al": {"coordination": 4.5, "bond_A": 1.965, "bader_charge_e": 2.5}, "Ti": {"coordination": 4.5, "bond_A": 1.994, "bader_charge_e": 2.05}, "Sr": {"coordination": 4.9, "bond_A": 2.39, "bader_charge_e": 1.4}, "N": {"coordination": 4.1, "bond_A": 1.975, "bader_charge_e": -2.31}}}, "r²SCAN": {"a_A": 3.486, "c_A": 4.236}, "PBEsol": {"a_A": 3.486, "c_A": 4.222}, "LDA": {"a_A": 3.459, "c_A": 4.182}, "gap_eV": {"r²SCAN+rVV10": 1.62, "r²SCAN": 1.63, "PBEsol": 1.34, "LDA": 1.31, "HSE06": 2.5}, "last_filled_and_first_empty_levels'_shifts_from_the_wurtzite_phase_eV": {"HSE06": [-0.36, 0.14]}}, "rock salt": {"search": "PET-MAD relaxed 75 starts, of which 59 kept this phase, and r²SCAN+rVV10 refined 5.", "r²SCAN+rVV10": {"a_A": 4.317, "volume_per_cation_site_A3": 20.11, "by_element": {"Al": {"coordination": 4.8, "bond_A": 1.997, "bader_charge_e": 2.5}, "Ti": {"coordination": 4.6, "bond_A": 2.019, "bader_charge_e": 2.04}, "Sr": {"coordination": 6.0, "bond_A": 2.457, "bader_charge_e": 1.41}, "N": {"coordination": 4.3, "bond_A": 2.004, "bader_charge_e": -2.31}}}, "PBEsol": {"a_A": 4.303}, "LDA": {"a_A": 4.261}, "gap_eV": {"r²SCAN+rVV10": 1.35, "PBEsol": 0.98, "LDA": 1.14, "HSE06": 2.25}, "last_filled_and_first_empty_levels'_shifts_from_the_wurtzite_phase_eV": {"HSE06": [-0.24, 0.01]}}, "zinc blende": {"search": "PET-MAD relaxed 51 starts, of which 51 kept this phase, and r²SCAN+rVV10 refined 2.", "r²SCAN+rVV10": {"a_A": 4.532, "volume_per_cation_site_A3": 23.28, "by_element": {"Al": {"coordination": 3.9, "bond_A": 1.911, "bader_charge_e": 2.48}, "Ti": {"coordination": 3.9, "bond_A": 1.925, "bader_charge_e": 2.0}, "Sr": {"coordination": 4.0, "bond_A": 2.372, "bader_charge_e": 1.41}, "N": {"coordination": 3.5, "bond_A": 1.916, "bader_charge_e": -2.29}}}, "r²SCAN": {"a_A": 4.54}, "PBEsol": {"a_A": 4.537}, "LDA": {"a_A": 4.5}, "gap_eV": {"r²SCAN+rVV10": 1.61, "r²SCAN": 1.63, "PBEsol": 1.36, "LDA": 1.33, "HSE06": 2.45}, "last_filled_and_first_empty_levels'_shifts_from_the_wurtzite_phase_eV": {"HSE06": [-0.25, 0.2]}}}, "r²SCAN+rVV10_structure_of_the_wurtzite_phase": {"cell_A": [[9.713, 0.0, 0.0], [0.0, 11.216, 0.0], [0.0, 0.0, 10.241]], "fractional_positions": {"Al": "0.9965 0.9950 0.9981; 0.1588 0.2590 0.0047; 0.9994 0.1634 0.2490; 0.1559 0.4117 0.2535; 0.9950 0.9992 0.5016; 0.1516 0.2627 0.4967; 0.9919 0.1696 0.7456; 0.1493 0.4179 0.7418; 0.9999 0.4991 0.9953; 0.9941 0.6663 0.2572; 0.1591 0.9234 0.2600; 0.9926 0.5037 0.5056; 0.1480 0.7514 0.4975; 0.9899 0.6666 0.7453; 0.1521 0.9043 0.7466; 0.3290 0.1776 0.2552; 0.5057 0.4153 0.2546; 0.5083 0.2570 0.4879; 0.3247 0.4931 0.0261; 0.5121 0.7315 0.0085; 0.5091 0.9237 0.2673; 0.5147 0.7478 0.4929; 0.5146 0.8942 0.7416; 0.8358 0.2552 0.9917; 0.6721 0.1611 0.2594; 0.6755 0.9977 0.5037; 0.8351 0.2452 0.5010; 0.6717 0.1696 0.7354; 0.8384 0.4165 0.7464; 0.6788 0.4989 0.0057; 0.8366 0.7484 0.9931; 0.8356 0.9217 0.2588; 0.6778 0.5019 0.5007; 0.8370 0.7542 0.5044; 0.6832 0.6665 0.7449; 0.8424 0.9142 0.7468", "Ti": "0.1527 0.7430 0.0117; 0.5063 0.2668 0.0175; 0.3310 0.6688 0.2391; 0.3231 0.4934 0.4792; 0.8397 0.4117 0.2492; 0.6768 0.6691 0.2488", "Sr": "0.3409 0.9916 0.9917; 0.3335 0.0087 0.4982; 0.3241 0.1584 0.7436; 0.4992 0.4164 0.7520; 0.3341 0.6830 0.7608; 0.6661 0.0044 0.9834", "N": "0.9982 0.0021 0.1871; 0.1556 0.2530 0.1909; 0.9972 0.1643 0.4356; 0.1407 0.4224 0.4322; 0.0018 0.0066 0.6894; 0.1274 0.2666 0.6775; 0.9998 0.1656 0.9393; 0.1651 0.4227 0.9411; 0.0005 0.5032 0.1868; 0.1550 0.7531 0.2023; 0.9895 0.6612 0.4389; 0.1314 0.9036 0.4338; 0.9940 0.5045 0.6921; 0.1275 0.7548 0.6758; 0.9947 0.6575 0.9393; 0.1380 0.8913 0.9387; 0.3340 0.0038 0.2352; 0.5098 0.2498 0.2094; 0.3262 0.2203 0.4322; 0.5165 0.4261 0.4399; 0.3326 0.9452 0.7248; 0.5232 0.2321 0.6594; 0.3377 0.2103 0.9718; 0.5005 0.4351 0.9945; 0.3275 0.4914 0.2168; 0.5079 0.7514 0.1991; 0.3304 0.6744 0.4323; 0.5336 0.9020 0.4417; 0.2954 0.4889 0.6509; 0.5407 0.7431 0.6667; 0.3290 0.6595 0.0088; 0.5118 0.8624 0.9171; 0.6714 0.0006 0.2158; 0.8336 0.2476 0.1859; 0.6755 0.1651 0.4402; 0.8362 0.4121 0.4360; 0.6768 0.9992 0.6972; 0.8339 0.2528 0.6870; 0.6639 0.2109 0.9209; 0.8394 0.4180 0.9421; 0.6758 0.4990 0.1973; 0.8390 0.7542 0.1890; 0.6806 0.6628 0.4308; 0.8363 0.9156 0.4459; 0.7018 0.5125 0.6789; 0.8363 0.7531 0.6897; 0.6776 0.6549 0.9463; 0.8600 0.8998 0.9285"}}, "notes_on_the_results": {"doubts": ["In r²SCAN, the rock salt phase distorted past our own limit of 0.40 Å rms. It ended 0.41 Å rms from that lattice's sites."]}, "run_times": ["one phase's search with PET-MAD, and its r²SCAN+rVV10 relaxations in our DFT code, 6 runs (96 atoms): 171 to 835 s each on 4 vCPUs (AMD EPYC).", "one route's r²SCAN+rVV10 relaxations and elastic bands in our DFT code, with starts and steps from PET-MAD (96 atoms): 2,366 s on 4 vCPUs (AMD EPYC).", "r²SCAN+rVV10 single points in our DFT code, with a search for lower electronic states and Bader charges (96 atoms): 488 s on 8 vCPUs (AMD EPYC).", "the phases, bands and saddle relaxed again in r²SCAN, in our DFT code, with steps from PET-MAD (96 atoms): 458 s on 8 vCPUs (AMD EPYC 9755).", "r²SCAN single points in our DFT code, with a search for lower electronic states (96 atoms): 285 s on 8 vCPUs (AMD EPYC 9755).", "the phases, bands and saddle relaxed again in PBEsol, in our DFT code, with steps from PET-MAD (96 atoms): 503 s on 8 vCPUs (AMD EPYC 9755).", "PBEsol single points in our DFT code, with a search for lower electronic states (96 atoms): 85 s on 8 vCPUs (AMD EPYC 9755).", "the phases, bands and saddle relaxed again in LDA, in our DFT code, with steps from PET-MAD (96 atoms): 601 s on 8 vCPUs (AMD EPYC 9755).", "LDA single points in our DFT code, with a search for lower electronic states (96 atoms): 57 s on 8 vCPUs (AMD EPYC 9755).", "HSE06 single points in our DFT code, with a search for lower electronic states (96 atoms): 55 s on one H100."]}